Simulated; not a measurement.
{"formula": "Sr3Ti2MoO9", "space_group": "C2/m", "property": "refractive index and optical absorption", "method": {"name": "r²SCAN+U by independent particles, moved to HSE06's gap, without excitons, local fields, phonons or spin–orbit coupling", "program": "dft", "known_error": "We have no test on magnets, and in our tests on 54 other crystals with direct gaps over 1.2 eV, it missed the refractive index measured below the gap by 3% on average."}, "notes": ["Those differ slightly, which adds to the error of any difference between the runs, and can by itself fail a check.", "In a magnet one shift for all transitions is crude, and those within an ion's own shell, which colour many such crystals, are missing.", "The onsets share the error of HSE06's gap. In our one test on a magnet of a 4d or 5d metal HSE06's gap was about 2 eV wider than the measured one, and in 44 magnetic insulators of 3d metals it missed by 0.7 eV on average.", "The remaining notes are on the crystal's structure and ground state.", "The gap in r²SCAN+U may be too narrow, but a U on Mo or W can also open a gap in a crystal that is really a metal.", "r²SCAN+U can choose the wrong magnetic order, or give one to a crystal that really has none.", "With a U, an order of the d orbitals can distort a crystal far more than it really does."], "caution": "Some of these results are doubtful; see the notes after them.", "structure": {"cell": {"a": 9.687, "b": 5.559, "c": 6.848, "beta": 90.68}, "sites": [["Sr", "2a", 0, 0, 0], ["Sr", "4i", 0.3334, 0, 0.6704], ["Ti", "4i", 0.3325, 0, 0.164], ["Mo", "2c", 0, 0, 0.5], ["O", "2b", 0, 0.5, 0], ["O", "4e", 0.25, 0.25, 0], ["O", "4i", 0.1739, 0, 0.3296], ["O", "8j", 0.0809, 0.2522, 0.6713]], "relaxed_in": "r²SCAN+U (U = 1.4 eV on Ti and 2.7 eV on Mo)", "starting_structure": "a calculated one from the Alexandria database"}, "values": {"refractive_index_at_long_wavelengths": 2.44, "electronic_permittivity": 5.94, "refractive_index_at_589_nm": 3.48, "refractive_index_at_589_nm_by_polarisation": {"at 34° from a": 3.31, "along b": 3.35, "at 33° from c": 3.76}, "birefringence_at_long_wavelengths": 0.047, "birefringence_at_589_nm": 0.456, "abbe_number": null, "onset_of_direct_absorption_at_1_per_μm_eV": 2.07, "onset_above_band_gap_eV": 1.42, "onset_of_direct_absorption_at_10_per_μm_eV": 2.17, "direct_absorption_at_589_nm_per_μm": 2.5, "efficiency_of_an_ideal_solar_cell_0.5_μm_thick_by_direct_absorption_percent": 6.1}, "ground_state": {"method": "r²SCAN+U", "program": "dft", "energy_above_hull_meV_per_atom": 7, "magnetic_order": "antiferromagnetic"}, "notes_on_the_results": {"notes": ["Every transition is moved up by 0.11 eV, which makes the least direct gap 0.68 eV, as in HSE06. The band gap in HSE06 is 0.65 eV, and without phonons nothing is absorbed between the two.", "The transition across r²SCAN+U's least direct gap is forbidden or nearly so: its Kane energy 2|p|²/m is under 0.01 eV. The first transition at that point whose mean Kane energy is 1 eV or more lies 2.24 eV higher.", "Direct absorption that is under 1 per μm, but can still matter in a thick piece, begins at the least direct gap of 0.68 eV.", "The polarisations' onsets lie close together: their spread, from where one reaches 1 per μm to where all do, is 0.06 eV.", "Up to 8 eV, the mean ε₂, smoothed, has peaks of 8.3 at 2.3 eV, 1.6 at 3.0 eV and 5.8 at 5.2 eV.", "Light of 589 nm lies above the direct gap, so the index there is the real part of a complex one, which we haven't tested and which can change fast with the wavelength. The mean index doesn't rise from 656 nm to 486, where it is 2.85 and 2.05, so it has no Abbe number.", "Sunlight (AM1.5G) offers 61.1 mA/cm² above the band gap of 0.65 eV, of which a film 500 nm thick on a mirror, with no reflection at its front, absorbs 19.3. With only the radiative loss of a perfect absorber with that gap, a film's efficiency would be 6.1%.", "Where absorption is strong near so narrow a direct gap, a small error in that gap changes the index greatly, even at long wavelengths. So the index, the permittivity and any birefringence may be far off.", "HSE06 can hold up moments and open a false gap in a compound of a 4d or 5d metal that is really a metal, as many ruthenates and molybdates are.", "The remaining notes are on the crystal's structure and ground state.", "The crystal's relaxation began in space group P-3m1 with 15 atoms in the primitive cell, and didn't keep that symmetry."]}, "run_times": {"this_property": ["HSE06 single point with band energies (30 atoms, 24 k-points, bands at 6 k-points, spin-polarised): 2.6 min on 16 vCPUs (AMD EPYC).", "PBEsol+U single point, 2 runs (30 atoms, 8 k-points, spin-polarised): 17 to 23 s each on 4 vCPUs (AMD EPYC).", "PBEsol+U search for the lowest filling of the orbitals (30 atoms, 8 k-points, spin-polarised, light settings): 2.1 min on 4 vCPUs (AMD EPYC).", "HSE06 single point with band energies (30 atoms, 24 k-points, bands at 6 k-points, spin-polarised): 14 min on 16 vCPUs (AMD EPYC).", "r²SCAN+U single point with independent-particle optics, 2 runs (30 atoms, 120 k-points, spin-polarised): 77 s (1 k-point for the optics, 98 empty bands) and 73 min (143 empty bands) on 16 vCPUs (AMD EPYC).", "Together these used 24 vCPU-hours."]}}